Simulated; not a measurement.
{"formula": "Hf2CoZn", "space_group": "P4/mmm", "property": "plasma frequency and Fermi velocity", "method": {"name": "r²SCAN", "program": "The DFT code and BoltzTraP2 26.3.1", "known_error": "In our tests on 28 metals, its plasma frequencies missed the measured ones by 13% in the median and were mostly too high, most of all in the magnets Fe and FeSn, at 1.7 and 2.6 times the measured."}, "notes": ["BoltzTraP2 interpolated the bands from 924 irreducible k-points. The sums over the Fermi surface are at 300 K, without spin–orbit coupling. The plasma frequency is Drude's, unscreened. All electrons are taken to have one mean free path λ, which isn't calculated. Correlations that make electrons heavier are left out.", "These are the figures of the magnetic order that is given, and can change much with that order.", "The remaining notes are on the crystal's structure and ground state.", "r²SCAN puts the magnetic metals Cr, Fe and Co too low in energy beside many of their compounds, so one that has been made can seem unstable, most of all where that element is among its competing phases.", "r²SCAN can give a metal moments that are too large, or that the real one lacks, and can choose the wrong order."], "structure": {"cell": {"a": 3.21, "c": 6.54}, "sites": [["Hf", "2g", 0, 0, 0.2391], ["Co", "1c", 0.5, 0.5, 0], ["Zn", "1d", 0.5, 0.5, 0.5]], "relaxed_in": "r²SCAN", "starting_structure": "a calculated one from the Alexandria database"}, "values": {"plasma_frequency_eV": 2.46, "rms_fermi_velocity_1e5_m_per_s": 2.18, "resistivity_times_mean_free_path_1e-16_ohm_m2": 21.0, "lowest_plasma_frequency_eV": 1.83, "highest_plasma_frequency_eV": 2.72, "resistivity_times_mean_free_path_along_best_axis_1e-16_ohm_m2": 18.5, "resistivity_times_mean_free_path_along_worst_axis_1e-16_ohm_m2": 28.5}, "ground_state": {"method": "r²SCAN", "program": "dft", "energy_above_hull_meV_per_atom": 29, "magnetic_order": "antiferromagnetic"}, "notes_on_the_results": {"notes": ["The plasma frequency is 2.72 eV in the ab plane and 1.83 along c, with a root mean square of 2.46. On their own k-mesh, these sums have 0.82 states per eV and atom at the Fermi level.", "The resistivity times λ is 18.5 × 10⁻¹⁶ Ω m² in the ab plane and 28.5 along c, with a harmonic mean of 21.0."]}, "run_times": {"this_property": ["r²SCAN single point with band energies, 7 runs (8 atoms, 1,728 k-points, spin-polarised): from 27 s (bands at 72 k-points) to 53 s (bands at 320 k-points) on 16 vCPUs (AMD EPYC), summing to 4.7 min.", "BoltzTraP2, band interpolation and Boltzmann transport, 4 runs (8 atoms, 10 bands): from 6 s (72 irreducible k-points) to 16 s (924 irreducible k-points) on 4 vCPUs (AMD EPYC), summing to 37 s.", "Together these used 78 vCPU-minutes."]}}